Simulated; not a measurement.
{"formula": "Cu2Al2SeS3", "space_group": "C2", "property": "point defect", "of": {"defect": "Si on Al's site"}, "method": {"name": "HSE06 supercell at one k-point, with the atoms held where r²SCAN left them after a search in PBEsol, and corrected for its size", "program": "VASP 6.6.1, with our DFT code for the band gap and the permittivities, and pydefect 0.10.1 for the correction", "known_error": "Twenty donors' levels were 0.13 eV from measured ones on average, but the eight deeper than 0.1 eV were 0.3 off and the worst 1.2."}, "notes": ["Charges from +1 to −3 were calculated, in a supercell of 48 atoms whose images lie 10.0 Å apart. There, at one mean-value k-point, away from Γ, VASP relaxed 19 defect structures with PBEsol, and then, with r²SCAN, the best at each charge that the defect held. A relaxation stops, often at its first step in the second functional, once it is predicted to gain under 4 meV more in the first or 8 meV in the second, and that gain is counted. One that runs out of steps may have up to 50 meV left. The size correction (after Kumagai and Oba) uses a static permittivity of 8.1 to 8.4 by axis.", "VASP then ran HSE06 on six of the defect's structures and on the perfect cell, with the atoms held. Those are the states that were stable in r²SCAN or might become so, and the hybrid hasn't tested any other charge. The valence-band top is the perfect cell's highest level, moved by r²SCAN's step from its k-point to the true top, and the gap of 2.8 eV is HSE06's by our DFT code.", "Only the nearest neighbours are listed, so longer bonds may be left out.", "The remaining notes are on the crystal's structure and ground state.", "r²SCAN puts Cu's and Ag's filled d levels too high, so such a compound's gap is typically 0.6 to 1.1 eV too narrow, and can close."], "caution": "Some of these results are doubtful; see the notes after them.", "structure": {"cell": {"a": 11.871, "b": 5.365, "c": 5.369, "beta": 116.57}, "sites": [["Cu", "4c", 0.1321, 0, 0.8676], ["Al", "4c", 0.1274, 0.5205, 0.3839], ["Se", "2a", 0, 0.2625, 0], ["S", "2b", 0, 0.7578, 0.5], ["S", "4c", 0.2501, 0.2652, 0.7413]], "relaxed_in": "r²SCAN", "starting_structure": "a calculated one from the Open Quantum Materials Database"}, "values": {"host_band_gap_eV": 2.85, "stable_charges": null, "transition_levels": [{"charges": "+1/-1", "above_valence_band_eV": null, "below_conduction_band_eV": null}]}, "ground_state": {"method": "r²SCAN", "program": "our DFT code", "energy_above_hull_meV_per_atom": 5, "magnetic_order": "none"}, "notes_on_the_results": {"notes": ["As the Fermi level rises through the gap, the defect's charge seems to go from +1 to −1. (+1/−1) isn't settled: at a charge of 0, the study in r²SCAN, with self-interaction taken out, traps its electron, and the hybrid binds it less than that study does, and by under 0.6 eV if at all, on a structure from that study. Whatever that state's energy, the charges +1 and −1 cross 2.18 eV above the valence-band top and 0.67 eV below the conduction-band bottom, so the donor level is at least that deep. The charge of −1 may not be stable at all, since the state at a charge of 0 may lie lower.", "Counting from the valence-band top, the study from r²SCAN's energies, in the same gap, has (+1/0) at 1.95 eV; (0/−1) unsettled at 2.42 eV. That study's energy at a charge of 0 isn't plain r²SCAN's, whose self-interaction tends to spread a carrier. The trapped electron's energy is taken from its orbital, as calculated in the same structure without that carrier. Not all of that study's levels are settled.", "At a charge of +1, it has 3 S at 2.18 Å and 1 Se at 2.30 Å, where Al had 3 S at 2.27 Å and 1 Se at 2.38 Å. At a charge of −1, it has 3 S at 2.32 to 2.36 Å and 2 Cu at 2.56 to 2.80 Å, where Al had 3 S at 2.27 Å and 1 Se at 2.38 Å (of which 1 Se is now 3.47 Å away), and lies 1.3 Å off the site.", "With self-interaction taken out, the study in r²SCAN traps an electron 0.90 eV from the conduction-band bottom, at a charge of 0. Methods can differ by half an eV or more on such a carrier, even on one structure.", "These further numbers aren't settled. A state at a charge of 0 isn't counted, since a carrier is bound less than in r²SCAN with its self-interaction taken out. If it is counted, then by HSE06's own states, at +1, 0, −1, −2 and −3, the metastable (+1/0) lies 0.59 eV below the conduction-band bottom.", "HSE06 often makes so wide a gap too narrow, by a few tenths of an eV or, in the widest, by over 2 eV, so levels may lie further from one edge or both than is given, and one just inside the true gap may be missed."]}, "run_times": {"this_property": ["Our DFT code, r²SCAN single point (8 atoms, 60 k-points): 7 s on 4 vCPUs (AMD EPYC).", "Our DFT code, HSE06 single point with band energies (8 atoms, 60 k-points, bands at 2 k-points): 55 s on 16 vCPUs (AMD EPYC).", "Our DFT code, r²SCAN single point with band energies (8 atoms, 128 k-points, bands at 4 k-points): 12 s on 4 vCPUs (AMD EPYC).", "Our DFT code, r²SCAN DFPT Γ-point phonons, permittivity and Born charges with their ground state (8 atoms, 96 k-points, further k-points of its own for the field's response): 36 s on 16 vCPUs (AMD EPYC).", "pydefect, finite-size charge corrections, 29 runs: 2 to 3 s each on 4 vCPUs, summing to 63 s.", "Its runs, timed or not, include those on the perfect crystal, and the semilocal search for the defect's structures."]}}